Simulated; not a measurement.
{"formula": "BaSr2Y6O12", "space_group": "P-6", "property": "second-order optical susceptibility", "method": {"name": "r²SCAN perturbation theory to third order, for the electrons at low frequency with the ions held", "program": "The DFT code, with our own scripts for the figures over directions", "known_error": "In our tests on 17 crystals with gaps over 1.5 eV in r²SCAN, a main entry was typically 15% from the one measured with infrared light and at worst 3 times it, in NaNO₂, and small entries were far rougher."}, "notes": ["The response has local fields but no excitons, and keeps r²SCAN's own gap, which is about 3.5 eV on its k-mesh, though a mesh can miss the band edges.", "d is half of χ⁽²⁾, in Voigt's notation with x along a and z along c. Symmetry, and Kleinman's at low frequency, gives the entries that aren't listed, and all change sign in the inverted crystal.", "A powder's d is Kurtz and Perry's root mean square over orientations, which ignores phase matching. The largest d is a size, without its sign.", "Miller's ratio is the powder's d over the cube of the mean linear susceptibility.", "The remaining notes are on the crystal's structure and ground state.", "The gap in r²SCAN is typically 20 to 30% too narrow, by our tests."], "structure": {"cell": {"a": 10.29, "c": 3.437}, "sites": [["Ba", "1a", 0, 0, 0], ["Sr", "1c", "1/3", "2/3", 0], ["Sr", "1f", "2/3", "1/3", 0.5], ["Y", "3j", 0.3481, 0.0016, 0], ["Y", "3k", 0.0022, 0.6552, 0.5], ["O", "3j", 0.1153, 0.806, 0], ["O", "3j", 0.5219, 0.3932, 0], ["O", "3k", 0.1232, 0.5197, 0.5], ["O", "3k", 0.2798, 0.1011, 0.5]], "relaxed_in": "r²SCAN", "starting_structure": "a calculated one from the Materials Project"}, "values": {"powder_d_pm_per_V": 0.17, "largest_d_with_pump_and_harmonic_polarised_alike_pm_per_V": 0.25, "light_polarised_for_that_d": "at θ = 90° from z and φ = 16° from x", "d_pm_per_V": {"d22": -0.18, "d11": 0.17}, "refractive_indices_for_light_polarised": {"across c": 1.97, "along c": 1.994}, "miller_ratio_pm_per_V": 0.007}, "ground_state": {"method": "r²SCAN", "program": "dft", "energy_above_hull_meV_per_atom": 16, "magnetic_order": "none"}, "run_times": {"this_property": ["r²SCAN DFPT Raman tensors and χ⁽²⁾ with their ground state (21 atoms, 20 k-points, 72-point k-mesh for the density and further k-points of its own for the field's response): 1.8 min on 16 vCPUs (Intel Xeon)."]}}